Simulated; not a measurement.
{"formula": "AgHg2AlTe4", "space_group": "I-42m", "property": "spin–orbit splittings at the band edges", "method": {"name": "r²SCAN with spin–orbit coupling", "program": "dft", "known_error": "In our tests on 11 semiconductors with no atom heavier than tellurium, r²SCAN's split-off energies were typically 5% under the measured ones (in Carrier and Wei, arXiv:cond-mat/0403409), while its gaps are usually too narrow, and its spin splittings have had only one test against measurement (Sakano et al., arXiv:1205.3005)."}, "notes": ["The bands, and so the gap, were made self-consistent with spin–orbit coupling, with no atom moved.", "The remaining notes are on the crystal's structure and ground state.", "The ground state's two gaps alone don't show whether spin–orbit coupling has inverted the bands.", "r²SCAN+rVV10 puts Cu's and Ag's filled d levels too high, so such a compound's gap is typically 0.6 to 1.1 eV too narrow, and can close.", "With spin–orbit coupling a gap in r²SCAN+rVV10 is usually too narrow, unless the bands are inverted, so it needn't be nearer the real one than the gap without."], "caution": "Some of these results are doubtful; see the notes after them.", "structure": {"cell": {"a": 6.434, "c": 12.532}, "sites": [["Ag", "2a", 0, 0, 0], ["Hg", "4d", 0, 0.5, 0.25], ["Al", "2b", 0, 0, 0.5], ["Te", "8i", 0.2401, 0.2401, 0.3833]], "relaxed_in": "r²SCAN+rVV10", "starting_structure": "a calculated one from the Alexandria database"}, "values": {"r²SCAN_gap_without_the_coupling_eV": 0.56, "r²SCAN_gap_with_the_coupling_eV": 0.35, "valence_top_at": "Γ", "conduction_bottom_at": "Γ", "valence_split_off_energy_eV": 0.7, "valence_spin_splitting_meV": 5, "valence_spin_splitting_coefficient_α_eV_Å": 0.19, "conduction_spin_splitting_meV": 0, "conduction_spin_splitting_coefficient_α_eV_Å": 0.17}, "ground_state": {"method": "r²SCAN+rVV10", "program": "dft", "energy_above_hull_meV_per_atom": 2, "magnetic_order": "none"}, "notes_on_the_results": {"notes": ["In so narrow a gap the coupling may have inverted the bands, which this calculation doesn't check.", "r²SCAN's gap with the coupling, 0.35 eV, is well under HSE06's with spin–orbit coupling, 0.70, which can make the spin splittings many times too large.", "Without the coupling, the valence edge at Γ has three levels within 25 meV. With it, the second pair of levels there lies 9.6 meV lower than the first, and the third 701 meV lower. That fits one threefold level which the crystal field has split, with a split-off energy of 695 meV, though the levels' orbitals weren't examined.", "Without the coupling, the conduction edge isn't a threefold level that lies clear of the other bands, so it gets no split-off energy.", "Spins at the valence edge: the band's two branches lie 4.9 meV apart. The edge lies 0.010 Å⁻¹ from Γ, where time reversal makes them meet, and under 1 meV higher than the band there. Near Γ they part by 2αk, with a linear coefficient α of 0.19 eV Å across [0 0 1] and next to nothing along it. The spins turn the opposite way to k as k goes round the point, in Dresselhaus's pattern. Their component along any one axis makes up at most 50% of their squared length, with each direction of k weighted by its splitting squared.", "Spins at the conduction edge: the band's two branches lie within 1 meV of each other. Near Γ they part by 2αk, with a linear coefficient α of 0.17 eV Å across [0 0 1] and next to nothing along it. The spins turn the opposite way to k as k goes round the point, in Dresselhaus's pattern. Their component along any one axis makes up at most 50% of their squared length, with each direction of k weighted by its splitting squared."]}, "run_times": {"this_property": ["r²SCAN single point, 2 runs (8 atoms): 4 s (32 k-points) and 7 s (147 k-points) on 4 vCPUs (AMD EPYC).", "r²SCAN single point with band energies, 2 runs (8 atoms, 5×5×5 k-mesh): 16 s (bands at 3 k-points) and 42 s (bands at 61 k-points) on 4 vCPUs (AMD EPYC).", "r²SCAN+SOC single point with band energies (8 atoms, 75 k-points, with a search for the band edges): 87 s on 16 vCPUs (AMD EPYC).", "Together these used 28 vCPU-minutes."]}}